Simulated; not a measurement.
{"formula": "Sr2Cu(SeO3)2Cl2", "space_group": "P2_1/c", "property": "relaxed structure and formation energy", "method": {"name": "r²SCAN+U (U = 3 eV on Cu)", "program": "dft", "known_error": "On oxides, oxysalts and halides of mono- and divalent Cu in our tests, each left out of the fit of its elements' energies, it missed measured formation enthalpies by 0.02 eV per atom on average. Its competing phases and elements may have used one too. Put on one zero, their energies agreed within 0.13 meV per atom in nine of ten, but about one magnetic run in fifty ended in another state."}, "notes": ["A learned potential took the relaxation's first steps, and DFT finished it. No distortion of lower symmetry was looked for, except any that an order of spins or orbitals brings, so the crystal may be unstable against one.", "The hull is built from a list of measured and predicted phases of these elements, in the same method. Most of those were relaxed by a learned potential and then loosely by DFT, which in a few left the potential's cell as it was.", "The energies of the metals with a U, and of O₂, F₂ and Cl₂, each have a shift that is fitted to measured formation enthalpies.", "A label such as O1 counts that element's sites, in the structure's order.", "Our list of phases has no other structure of this formula, so none was compared.", "Its gap is called direct or indirect in the zone of the magnetic cell, which is twice as large as the crystal's primitive cell and folds its bands.", "In our tests on ten oxides and oxychlorides of divalent Cu, the gap in r²SCAN with a U missed measured ones by 0.4 eV on average, and was from 1.0 too narrow to 0.4 too wide.", "r²SCAN+U can choose the wrong magnetic order, or give one to a crystal that really has none."], "caution": "Some of these results are doubtful; see the notes after them.", "values": {"formation_energy_eV_per_atom": -1.844, "energy_above_hull_meV_per_atom": 2, "band_gap_eV": 2.14, "gap_is_direct": false, "least_direct_gap_eV": 2.15, "density_g_per_cm3": 4.42, "volume_Å3_per_atom": 16.29, "magnetic_order": "antiferromagnetic", "kind_of_order_is_decided_in_this_method": true, "net_moment_μB_per_formula_unit": 0.0, "dimensions_of_bonding": 3, "is_polar": false, "nearest_neighbours_Å": {"Se–O": 1.67, "Cu–O": 1.99, "Sr–O": 2.54, "Cu–Cl": 2.72}, "neighbours": {"Sr": "7 O at 2.54 to 3.30 Å and 3 Cl (1 at 3.01, 1 at 3.07 and 1 at 3.23 Å)", "Cu": "4 O (2 at 1.99 and 2 at 2.00 Å) and 2 Cl at 2.72 Å [CuO₄Cl₂ octahedron, angles 84 to 96°]", "Se": "3 O (1 at 1.67, 1 at 1.73 and 1 at 1.74 Å) [SeO₃ trigonal pyramid]", "Cl": "1 Cu at 2.72 Å and 3 Sr (1 at 3.01, 1 at 3.07 and 1 at 3.23 Å)", "O1": "1 Se at 1.73 Å, 1 Cu at 1.99 Å (Se–O–Cu 117°) and 2 Sr at 2.61 and 2.96 Å", "O2": "1 Se at 1.67 Å and 3 Sr (1 at 2.54, 1 at 2.66 and 1 at 3.30 Å)", "O3": "1 Se at 1.74 Å, 1 Cu at 2.00 Å (Se–O–Cu 122°) and 2 Sr at 2.70 and 2.79 Å"}, "shortest_distances_of_other_pairs_Å": {"Sr–Se": 3.49, "Sr–Cu": 3.79}, "lowest_mixture_of_other_formulas": [{"formula": "Sr3(SeO3)2Cl2", "space_group": "C2", "share_of_atoms": 0.5, "formation_energy_eV_per_atom": -2.328, "structure_is_from": "the Materials Project"}, {"formula": "SrCu2(SeO3)2Cl2", "space_group": "P2_1", "share_of_atoms": 0.5, "formation_energy_eV_per_atom": -1.362, "structure_is_from": "the Materials Project"}], "energy_above_that_mixture_meV_per_atom": 2}, "structure": {"cell": {"a": 5.247, "b": 6.546, "c": 13.271, "beta": 111.74}, "sites": [["Sr", "4e", 0.2866, 0.2196, 0.7688], ["Cu", "2a", 0, 0, 0], ["Se", "4e", 0.4223, 0.7497, 0.928], ["Cl", "4e", 0.0794, 0.6459, 0.115], ["O", "4e", 0.1228, 0.6098, 0.3853], ["O", "4e", 0.368, 0.5938, 0.8228], ["O", "4e", 0.378, 0.0673, 0.1028]], "relaxed_in": "r²SCAN+U (U = 3 eV on Cu)", "before_relaxation": {"source": "a calculated one from the Materials Project", "space_group": "P2_1/c", "cell": {"a": 5.269, "b": 6.618, "c": 13.528, "beta": 111.46}, "sites": [["Sr", "4e", 0.2812, 0.2173, 0.7681], ["Cu", "2a", 0, 0, 0], ["Se", "4e", 0.4221, 0.7458, 0.9265], ["Cl", "4e", 0.0826, 0.6438, 0.1149], ["O", "4e", 0.122, 0.6092, 0.3864], ["O", "4e", 0.3576, 0.5942, 0.8192], ["O", "4e", 0.3759, 0.0705, 0.1042]]}}, "notes_on_the_results": {"notes": ["The formation energy is relative to fcc Sr (ferromagnetic in r²SCAN, unlike the real metal; the moments lower it by about 8 meV per atom), Cu's fitted energy, trigonal Se, Cl₂'s fitted energy and O₂'s fitted energy.", "Occupations of the d shells' natural orbitals, out of 1 for each spin, with U = 3 eV on Cu: Cu, majority 1.00 × 3, 0.99 × 2 and minority 1.00 × 3, 0.99, 0.30.", "The electrons with a U may settle in several states, and this is the lowest that a search found in this cell."]}, "run_times": {"relaxation_and_ground_state": ["The learned potential PET-MAD, first guess at the structure, which DFT may not use (26 atoms): 13 s on 4 vCPUs (AMD EPYC).", "r²SCAN+U single point, 18 runs (spin-polarised): from 10 s (26 atoms, 24 k-points) to 74 s (52 atoms, 56 k-points) on 16 vCPUs (AMD EPYC), summing to 7.1 min.", "r²SCAN+U single point (26 atoms, 24 k-points, light settings): 11 s on 4 vCPUs (AMD EPYC).", "r²SCAN+U search for the lowest filling of the orbitals (26 atoms, 8 k-points, spin-polarised, light settings): 25 s on 4 vCPUs (AMD EPYC).", "r²SCAN+U search for the lowest filling of the orbitals (52 atoms, 4 k-points, spin-polarised, light settings): 22 s on 16 vCPUs (AMD EPYC).", "r²SCAN+U relaxation (26 atoms, 24 k-points, spin-polarised, 7 steps): 31 s on 16 vCPUs (AMD EPYC).", "r²SCAN+U single point with band energies, 3 runs (52 atoms, 56 k-points, spin-polarised): from 2.2 min (bands at 34 k-points) to 3.4 min (bands at 93 k-points) on 16 vCPUs (AMD EPYC), summing to 8.7 min.", "Together these used 4.5 vCPU-hours."]}}